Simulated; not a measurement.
{"material": "amorphous Y₂O₃ on GaAs", "family": "amorphous oxides melted in DFT on cubic channels", "design": {"channel": "GaAs", "host": "Y", "guest": null, "share": 0.4, "nitrogen": 0}, "what": "band alignment of amorphous Y₂O₃ and GaAs(001), as the mean of 4 stacks", "method": "A stack is periodic, with two abrupt interfaces on GaAs(001), and has no native oxide, interlayer, hydrogen or fixed charge. Both of the channel's faces end in Ga. The insulator has just enough extra anions to take the electrons of the faces' cut bonds. The insulator was first melted and quenched between the faces by the learned potential PET-MAD. It was melted again by Langevin dynamics in r²SCAN (420 eV, Γ point, steps of 3 fs, every mass set to 25 u), for 3.6 ps at 4500 K, and cooled over 8.1 ps. The channel was held as the potential had left it, and its outer three planes were freed below 1100 K. Then r²SCAN relaxed it for up to about eight steps at one k-point, with the channel's inner planes held, and lined up the two sides by the potentials at their atoms. The insulator's edges are medians over 6 cells of the glass alone, which PET-MAD quenched and r²SCAN relaxed. They are from PBE0 with 1/ε∞ of exact exchange, in one snapshot of PET-MAD's zero-point and 300 K vibrations. The channel's edges are HSE06's at r²SCAN's lattice, with the valence edge raised as spin–orbit coupling raises r²SCAN's. The code is our DFT code, but for the channel's lattice and spin–orbit shift and the glass's ε∞, which are VASP's. The optical permittivity is from r²SCAN in VASP.", "check_against_measurements": {"summary": "This method failed its check, on eight pairs whose measured values were already known, all by internal photoemission in one group. The insulator's conduction edge over the channel's valence edge was 0.46 eV off about its mean miss (root mean square), where 0.35 was asked. The same stacks gave about 0.6 without the DFT melt, and one value for every pair would give 0.22. The edge lay 0.4 eV too low on silicon, on average, with ZrO₂'s 0.9 eV too low, and 0.4 eV too high on Ge and GaAs. Barriers for holes weren't scored. The channel's gap, which the barrier for electrons subtracts, is unchecked, as are the density, the permittivity and the bonds.", "properties": {}}, "caveats": ["The channel's faces keep much of the shape that the potential gave them. In trials, about three quarters of silicon's bonds to the insulator outlasted the DFT melt, and a third of Ge's and GaAs's. A silica-rich glass may melt only in part, as half or more of a silica layer's bonds outlasted it too.", "A stack has a gap if r²SCAN gives it over 0.3 eV at its one k-point. The others are averaged in, and the mean is unsound if they are the majority.", "By our own rule, a cell is partly crystallised if its cations' strongest Bragg peak is over half a perfect crystal's. Glassy ones have 0.15 to 0.4 of it, and some lie between.", "The hybrid's gaps of these glasses can miss those of real films by about 2 eV either way. Silica's is 9.9 eV against a measured 8.9 (Afanas'ev and Stesmans, 2000)."], "percent_of_stacks_with_a_gap": 100.0, "channel_gap_ev": 1.231, "values": {"electron_barrier_ev": 1.444, "hole_barrier_ev": 2.788, "insulator_gap_ev": 5.464, "density_g_cm3": 4.997, "optical_permittivity": 3.81}, "standard_errors_of_sampling": {"electron_barrier_ev": 0.087, "hole_barrier_ev": 0.069, "insulator_gap_ev": 0.091, "density_g_cm3": 0.03, "optical_permittivity": 0.018}, "standard_deviation_between_stacks_ev": 0.122, "with_the_glass_edges_from": {"r2scan": {"electron_barrier_ev": 0.78, "hole_barrier_ev": 1.748}, "hse06": {"electron_barrier_ev": 1.051, "hole_barrier_ev": 2.472}, "dielectric_dependent_pbe0_at_rest": {"electron_barrier_ev": 1.429, "hole_barrier_ev": 2.948}}, "partly_crystallised_but_counted_with_the_rest": {"stacks": "0 of 4", "cells_of_the_glass": "3 of 6"}, "without_the_dft_melt": {"electron_barrier_ev": 1.682, "hole_barrier_ev": 2.55}, "definitions": "The barrier for holes is the channel's valence edge less the insulator's, and that for electrons is the insulator's conduction edge less the channel's. By our own rule, the glass's valence edge passes over one filled level for every 20 anions, which in oxides usually puts it 0.2 to 0.7 eV under the highest, and with nitrogen can put it further. Its conduction edge passes over up to as many empty levels that are spread over fewer than ten atoms.", "run_times": ["r²SCAN and HSE06 on the channel's crystal in our DFT code (8 atoms): 46 s on 16 vCPUs (Intel Xeon).", "melt, quench and vibrations of the glass with PET-MAD, 6 runs (100 atoms): 794 to 1,457 s each on 4 vCPUs (AMD EPYC, Intel Xeon).", "r²SCAN relaxation of the glass in our DFT code, 6 runs (100 atoms): 71 to 793 s each on 16 vCPUs (AMD EPYC, Intel Xeon).", "levels of the glass in our DFT code, once with HSE06 and twice with dielectric-dependent PBE0, 6 runs (100 atoms): 268 to 374 s each on 16 vCPUs (AMD EPYC, Intel Xeon).", "melt and quench of the insulator on the channel with PET-MAD, 4 runs (225 atoms): 524 to 1,067 s each on 16 vCPUs (AMD EPYC, Intel Xeon).", "r²SCAN dynamics of the stack in our DFT code, 156 runs (225 atoms): 724 to 4,167 s each on 16 vCPUs (AMD EPYC, Intel Xeon).", "r²SCAN relaxation of the stack in our DFT code, 8 runs (225 atoms): 212 to 365 s each on 16 vCPUs (AMD EPYC, Intel Xeon)."]}